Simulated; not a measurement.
{"formula": "CsTlTeF6", "space_group": "P3", "property": "refractive index and optical absorption", "method": {"name": "r²SCAN by independent particles, moved to HSE06's gap, without excitons, local fields, phonons or spin–orbit coupling", "program": "dft", "known_error": "In our tests on 54 crystals with direct gaps over 1.2 eV, it missed the refractive index measured below the gap by 3% on average, while Abbe numbers were about a quarter too high, and absorption near the edge was often only half the measured."}, "notes": ["If p, d or f levels of Tl and Te form a band edge, spin–orbit coupling mixes them, which can shrink the spread between polarisations.", "The onsets share the error of HSE06's gap. In our tests on ten halides of Tl or Pb, HSE06 without spin–orbit coupling missed the measured gap by 0.3 eV on average, either way.", "In our tests on five halides of Tl or Pb, HSE06's gap with the coupling was 0.4 to 1.0 eV narrower than the measured one.", "The remaining notes are on the crystal's structure and ground state.", "Without spin–orbit coupling, the gap in r²SCAN of a halide of Tl or Pb is typically about 10% too narrow.", "With spin–orbit coupling a gap in r²SCAN is usually too narrow, so it needn't be nearer the real one than the gap without."], "caution": "Some of these results are doubtful; see the notes after them.", "values": {"refractive_index_at_long_wavelengths": 1.7, "electronic_permittivity": 2.88, "refractive_index_at_589_nm": 1.73, "refractive_index_at_589_nm_by_polarisation": {"across c": 1.75, "along c": 1.68}, "birefringence_at_long_wavelengths": 0.066, "birefringence_at_589_nm": 0.073, "abbe_number": 36, "onset_of_direct_absorption_at_1_per_μm_eV": 5.78, "onset_above_band_gap_eV": 0.33, "onset_of_direct_absorption_at_10_per_μm_eV": 5.9, "direct_absorption_at_589_nm_per_μm": 0, "efficiency_of_an_ideal_solar_cell_0.5_μm_thick_by_direct_absorption_percent": 0.0}, "structure": {"cell": {"a": 6.683, "c": 4.385}, "sites": [["Cs", "1a", 0, 0, 0], ["Tl", "1b", "1/3", "2/3", 0.4152], ["Te", "1c", "2/3", "1/3", 0.7536], ["F", "3d", 0.023, 0.4567, 0.878], ["F", "3d", 0.412, 0.2431, 0.4618]], "relaxed_in": "r²SCAN", "starting_structure": "a calculated one from the Alexandria database"}, "ground_state": {"method": "r²SCAN", "program": "dft", "energy_above_hull_meV_per_atom": 45, "magnetic_order": "none"}, "notes_on_the_results": {"notes": ["Every transition is moved up by 0.79 eV, which makes the least direct gap 5.78 eV, as in HSE06. The band gap in HSE06 is 5.45 eV, and without phonons nothing is absorbed between the two.", "The transition across r²SCAN's least direct gap, at Γ, is allowed: its Kane energy 2|p|²/m is 3.59 eV, as a mean over polarisations (5.4 across c and 0.00 along c). That is summed over the 2 transitions within about 0.03 eV of the lowest.", "Some polarisation reaches 1 per μm at 5.78 eV, and at 5.96 eV all of them do, a spread of 0.18 eV. By axis, it is first reached at 5.78 eV across c and 5.96 eV along c.", "Up to 13 eV, the mean ε₂, smoothed by 0.1 eV, has peaks of 4.3 at 6.4 eV, 2.9 at 8.4 eV, 3.4 at 9.5 eV and 2.0 at 11.8 eV.", "Spin–orbit coupling, which is left out, narrows the least direct gap by 0.40 eV, and may move the onsets by as much."]}, "run_times": {"this_property": ["HSE06 single point with band energies (9 atoms, 36 k-points, bands at 3 k-points): 31 s on 16 vCPUs (Intel Xeon).", "r²SCAN single point with independent-particle optics (9 atoms, 144 k-points, 74 bands, k·p interpolation between the k-points): 1.8 min on 4 vCPUs (Intel Xeon).", "r²SCAN single point with independent-particle optics (9 atoms, 144 k-points, 1 k-point for the optics, 21 empty bands): 45 s on 4 vCPUs (Intel Xeon).", "Together these used 19 vCPU-minutes."]}}